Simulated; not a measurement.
{"formula": "FePt15Zn4", "space_group": "P4/mmm", "property": "electric field gradients and quadrupole couplings", "method": {"name": "r²SCAN", "program": "dft", "known_error": "These runs use the DFT code's usual PAW data, as the ground state did."}, "notes": ["The gradients are for atoms at rest. Vzz is the tensor's principal value of largest size. A coupling is the size of eQVzz/h, for the isotope's tabulated quadrupole moment Q (Stone, IAEA, INDC(NDS)-0833, 2021). A site's number counts its element's sites in the structure's order.", "Spin–orbit coupling is left out, which can move the gradients at and beside Pt. In our tests it moved some heavy elements' by next to nothing, and Bi's in Bi₂Se₃ by over half.", "The gradients are those of the magnetic state, whose order, uneven filling of the orbitals or slight distortion can give a site a gradient or an asymmetry that the structure's symmetry forbids. Where it makes a site's atoms differ, the largest is given. An NQR line leaves out the hyperfine field of that order, which would split it.", "The remaining notes are on the crystal's structure and ground state.", "r²SCAN can give a metal moments that are too large, or that the real one lacks, and can choose the wrong order."], "caution": "Some of these results are doubtful; see the notes after them.", "values": {"sites": {"Fe": {"Vzz_1e21_V_per_m2": 0.42, "asymmetry": 0.0}, "Pt1": {"Vzz_1e21_V_per_m2": -7.49, "asymmetry": 0.0, "Vzz_axis": "along c"}, "Pt2": {"Vzz_1e21_V_per_m2": -7.82, "asymmetry": 0.08, "Vzz_axis": "at right angles to c"}, "Pt3": {"Vzz_1e21_V_per_m2": -7.6, "asymmetry": 0.0, "Vzz_axis": "along c"}, "Pt4": {"Vzz_1e21_V_per_m2": -8.09, "asymmetry": 0.0, "Vzz_axis": "along c"}, "Pt5": {"Vzz_1e21_V_per_m2": -8.04, "asymmetry": 0.02, "Vzz_axis": "at right angles to c"}, "Pt6": {"Vzz_1e21_V_per_m2": -8.45, "asymmetry": 0.06, "Vzz_axis": "at right angles to c"}, "Zn1": {"Vzz_1e21_V_per_m2": 0.18, "asymmetry": 0.0, "isotope": "67Zn", "quadrupole_coupling_size_MHz": 0.522, "highest_NQR_line_MHz": 0.157}, "Zn2": {"Vzz_1e21_V_per_m2": 0.0}}}, "structure": {"cell": {"a": 3.896, "c": 19.427}, "sites": [["Fe", "1a", 0, 0, 0], ["Pt", "1c", 0.5, 0.5, 0], ["Pt", "2e", 0, 0.5, 0.5], ["Pt", "2h", 0.5, 0.5, 0.1991], ["Pt", "2h", 0.5, 0.5, 0.3997], ["Pt", "4i", 0, 0.5, 0.0984], ["Pt", "4i", 0, 0.5, 0.2996], ["Zn", "2g", 0, 0, 0.2005], ["Zn", "2g", 0, 0, 0.3999]], "relaxed_in": "r²SCAN", "starting_structure": "a calculated one from the Alexandria database"}, "ground_state": {"method": "r²SCAN", "program": "dft", "energy_above_hull_meV_per_atom": 0, "magnetic_order": "antiferromagnetic", "kind_of_order_is_decided_in_this_method": false}, "notes_on_the_results": {"notes": ["At Pt6, a coarser mesh of k-points changes the gradient by 6%.", "By Löwdin's projections in the DFT code, Pt4's d orbitals hold 9.05 electrons, and dxy + dx²−y² − (dxz + dyz)/2 − dz² is +0.12, with z along the axis of Vzz; Pt5's d orbitals hold 9.02 electrons, and dxy + dx²−y² − (dxz + dyz)/2 − dz² is +0.08, with z along the axis of Vzz; Pt6's d orbitals hold 9.06 electrons, and dxy + dx²−y² − (dxz + dyz)/2 − dz² is +0.12, with z along the axis of Vzz. These counts move charge from anions to cations, so they compare only between sites with like neighbours, and to about 0.03 electron. A positive imbalance makes Vzz more positive, but uneven p orbitals, which aren't counted, often outweigh it.", "At Zn2, Vzz is under 0.005 in size, and is counted as zero.", "The gradient at Pt1, Pt2, Pt3, Pt4, Pt5 and Pt6 is what is left of large parts that cancel.", "At Fe and Zn1, a coarser mesh of k-points may change the gradient by up to a quarter, or by 0.04 × 10²¹ V/m² where it is small.", "We haven't compared a gradient at Pt1, Pt2, Pt3, Pt4, Pt5 and Pt6 with measurement, so the known error doesn't cover it.", "The remaining notes are on the crystal's structure and ground state.", "The magnetic order is undecided, since the lowest states are too close to rank with confidence."]}, "run_times": {"this_property": ["r²SCAN single point with electric field gradients (40 atoms, 196 k-points, spin-polarised): 4.6 min on 16 vCPUs (Intel Xeon).", "r²SCAN single point with electric field gradients on a coarser k-mesh as a check, 3 runs (40 atoms, 128 k-points, spin-polarised): 1.9 to 3.8 min each on 16 vCPUs (Intel Xeon), summing to 8.6 min.", "r²SCAN search for the lowest filling of the orbitals with electric field gradients on a coarser k-mesh as a check (40 atoms, 128 k-points, spin-polarised): 8.6 min on 16 vCPUs (Intel Xeon).", "r²SCAN single point (40 atoms, 392 k-points, spin-polarised): 7.9 min on 16 vCPUs (Intel Xeon).", "Together these used 7.9 vCPU-hours."]}}